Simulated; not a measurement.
{"formula": "KSc3Te5", "space_group": "C2/m", "property": "electric field gradients and quadrupole couplings", "method": {"name": "r²SCAN+rVV10", "program": "dft", "known_error": "In our tests on 74 crystals, 83 quadrupole couplings of various elements lay typically 10% from the measured ones, and within 25% four times in five, though small ones can be far off."}, "notes": ["The gradients are for atoms at rest. Vzz is the tensor's principal value of largest size. A coupling is the size of eQVzz/h, for the isotope's tabulated quadrupole moment Q (Stone, IAEA, INDC(NDS)-0833, 2021). A site's number counts its element's sites in the structure's order.", "Spin–orbit coupling is left out, which can move the gradients at and beside Te. In our tests it moved some heavy elements' by next to nothing, and Bi's in Bi₂Se₃ by over half.", "The remaining notes are on the crystal's structure and ground state.", "Without spin–orbit coupling, a narrow gap in r²SCAN+rVV10 of a compound of Sb, Te, Hg or Tl can be too wide as well as too narrow.", "With spin–orbit coupling a gap in r²SCAN+rVV10 is usually too narrow, so it needn't be nearer the real one than the gap without."], "caution": "Some of these results are doubtful; see the notes after them.", "structure": {"cell": {"a": 22.631, "b": 4.172, "c": 14.543, "beta": 123.52}, "sites": [["K", "4i", 0.2475, 0, 0.3266], ["Sc", "2a", 0, 0, 0], ["Sc", "2c", 0, 0, 0.5], ["Sc", "4i", 0.3308, 0, 0.1075], ["Sc", "4i", 0.474, 0, 0.7193], ["Te", "4i", 0.0729, 0, 0.8862], ["Te", "4i", 0.1087, 0, 0.4395], ["Te", "4i", 0.2495, 0, 0.8744], ["Te", "4i", 0.4092, 0, 0.8422], ["Te", "4i", 0.4221, 0, 0.3446]], "relaxed_in": "r²SCAN+rVV10", "starting_structure": "a guess, made by putting other elements into another crystal's structure, and relaxing or resizing it with learned potentials"}, "values": {"sites": {"K": {"Vzz_1e21_V_per_m2": -0.87, "asymmetry": 0.28, "isotope": "39K", "quadrupole_coupling_size_MHz": 1.27, "highest_NQR_line_MHz": 0.641}, "Sc1": {"Vzz_1e21_V_per_m2": -0.65, "asymmetry": 0.95, "Vzz_axis": "at 87° to its shortest bond (to Te)", "isotope": "45Sc", "quadrupole_coupling_size_MHz": 3.45, "highest_NQR_line_MHz": 0.668}, "Sc2": {"Vzz_1e21_V_per_m2": 2.0, "asymmetry": 0.41, "Vzz_axis": "towards a neighbouring Te", "isotope": "45Sc", "quadrupole_coupling_size_MHz": 10.6, "highest_NQR_line_MHz": 2.24}, "Sc3": {"Vzz_1e21_V_per_m2": -1.15, "asymmetry": 0.15, "Vzz_axis": "towards a neighbouring Te", "isotope": "45Sc", "quadrupole_coupling_size_MHz": 6.11, "highest_NQR_line_MHz": 1.31}, "Sc4": {"Vzz_1e21_V_per_m2": -1.04, "asymmetry": 0.43, "Vzz_axis": "towards a neighbouring Te", "isotope": "45Sc", "quadrupole_coupling_size_MHz": 5.54, "highest_NQR_line_MHz": 1.16}, "Te1": {"Vzz_1e21_V_per_m2": 8.32, "asymmetry": 0.55}, "Te2": {"Vzz_1e21_V_per_m2": 5.5, "asymmetry": 0.2}, "Te3": {"Vzz_1e21_V_per_m2": -2.32, "asymmetry": 0.36}, "Te4": {"Vzz_1e21_V_per_m2": 1.8, "asymmetry": 0.42}, "Te5": {"Vzz_1e21_V_per_m2": -4.63, "asymmetry": 0.96}}}, "ground_state": {"method": "r²SCAN+rVV10", "program": "dft", "energy_above_hull_meV_per_atom": 4, "magnetic_order": "none"}, "notes_on_the_results": {"notes": ["Where the asymmetry is near 1, Vzz's sign and axis say little."]}, "run_times": {"this_property": ["r²SCAN+rVV10 single point with electric field gradients (18 atoms, 81 k-points): 27 s on 16 vCPUs (Intel Xeon)."]}}